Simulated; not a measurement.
{"step": "Ni(iPr-amd)2* → Ni(CH3CH(CH3)NC(CH3)NC(CH3)CH3)(iPr-amd)* + H*", "abbreviations": {"iPr-amd": "N,N'-diisopropylacetamidinate, C8H17N2"}, "face": "Ni₂Al₃(10-11)", "about": "Part of a network of reactions for the thermal atomic layer deposition of Ni2Al3 on itself. The slab was cut from the crystal at rev-vdW-DF2's lattice (a = 4.023, c = 4.895 Å), and is 8.5 Å thick, with its lowest 56% of atoms held and Al outermost. In rev-vdW-DF2 it had the lowest surface energy of 27 endings of 9 low-index faces that aren't polar, each in its smallest cell, at chemical potentials midway between those of the film's equilibria with its two neighbouring solids. In rev-vdW-DF2's tests of this slab with Cl, CO and an adatom, a finer k-mesh than the energies' moved an energy of adsorption by up to 0.01 eV (0.9%), a wider cell (where the site was the same) by 0.01 eV (0.9%), and more held layers by 0.04 eV (2.9%), where the percentages are of those energies' mean size.", "method": "Plane-wave PAW DFT in our DFT code. rev-vdW-DF2 made the structures and vibrations, from starts that learned potentials proposed, and r²SCAN+rVV10, optB88-vdW and RPBE are single points on those structures. optB88-vdW is close kin to rev-vdW-DF2, so their agreement shows little, and RPBE has no dispersion, so it binds large fragments too weakly. A star marks what is adsorbed. Each fragment is alone in its cell on a clean face, where a film that grows is crowded and rough. Energies are electronic, with no zero-point energy unless they say so. The slab is Al96Ni48, with its lowest 80 atoms held, in a cell of 1.93 nm² by 27.5 Å, with a dipole correction. Its k-mesh is 2×2 shifted for structures and 3×3 for energies, which are extrapolated from a Gaussian smearing of 0.2 eV. Each energy had a search for lower electronic states. rev-vdW-DF2's also tested for a magnet, and the other methods have spin only where it found one. Wavenumbers are with the slab held still, so by the reduced mass the stretch of a bond to one of its atoms is too low, by up to about half where that atom is much the lighter. Reactants and products are each at their lowest found, and apart, from runs that aren't among those timed here. For a metal complex that any cycle doses, a whole silane, H2, O2, O3 and N2O, that is only among the forms in which it lands from the gas. Free molecules and solids were relaxed in rev-vdW-DF2 too, in cells and meshes of their own, and each method has one cutoff for them and the slab. Atoms count as bonded within 1.22 times the sum of their covalent radii plus 0.1 Å, and hollows of different stacking aren't told apart.", "search": "The learned potential PET-MAD began 36 scans and 80 guesses with the bonds half made, and refined the lowest, which it also tried at 24 other places. Another learned potential climbed from 32 copies of the lowest tops. A second search began from a low pose of Ni(iPr-amd)2* that DFT had relaxed. DFT tried 4 of the lowest paths, and a lower one may exist. Moves between sites and conformers are taken to be faster than the step. One calculator jumped between all these structures, which is the likely cause of any warning on its trajectory's energy.", "known_errors": ["Against 15 barriers of small molecules on Ru, Rh, Ir and NiAl, derived from measurements (three are those of functionals that match molecular beams, one of them RPBE), the mean absolute error was 0.41 eV (46% of the mean size) in rev-vdW-DF2, 0.50 (55%) in r²SCAN+rVV10, 0.35 (39%) in optB88-vdW and 0.16 (18%) in RPBE. On average rev-vdW-DF2 put the 7 from the gas 0.56 eV (77%) too low, the 5 splittings on the surface 0.29 eV (31%) too low and the 3 recombinations 0.28 eV (22%) too high. In rev-vdW-DF2, 29 differences between them of over 0.2 eV (0.87 on average) were 58% off, and 86% had the right sign. So rev-vdW-DF2 missed our pass mark (0.2 eV and 25%, with differences under 50% off and 85% right in sign). RPBE met it. Trends between faces are barely tested. No measured case had a halogen, a precursor or a large ligand, or was on Mo or a silicide.", "In all 26 whole reactions that were checked against tabulated enthalpies (of metal halides, carbonyls and RuO₄), all four methods put the way from the gaseous precursor to the film too far uphill, by a mean 1.6 to 1.9 eV a molecule (47% to 57% of the mean size). Their spread doesn't show this error, and how it's shared among the steps is unknown.", "A random 162 steps were searched again on PET-MAD alone, about three times as hard and from another seed. In rev-vdW-DF2 its top was over 0.1 eV lower (about 14% of a typical barrier) in 24, and that much higher in 11. Only 10 of the lower ones were converged saddles that lead to the products, and those were at most 0.5 eV lower.", "As a test of the program alone, VASP made r²SCAN+rVV10 single points on the same structures for 1099 steps of smaller fragments without spin. Its barriers differed from our DFT code's by a mean 0.004 eV (0.6% of their mean size), and by at most 0.03."], "outcome": "The top is a saddle that was converged on DFT's forces, with a negative curvature along its mode. DFT relaxations from its two sides gave the structures before and after it. Those could stop at 0.05 eV/Å, so either may be a shelf and no true minimum.", "top_above_the_reactants_eV": {"rev-vdW-DF2": 1.53, "r²SCAN+rVV10": 1.63, "optB88-vdW": 1.53, "RPBE": 1.53, "range": "0.10 eV, 6% of their mean size (0.10 eV without RPBE)"}, "top_above_the_free_molecule_eV": {"rev-vdW-DF2": -3.66, "r²SCAN+rVV10": -3.62, "optB88-vdW": -3.86, "RPBE": -0.55, "range": "3.31 eV, 113% of their mean size (0.24 eV without RPBE)", "signs": "agree"}, "reaction_energy_eV": {"rev-vdW-DF2": -0.07, "r²SCAN+rVV10": -0.11, "optB88-vdW": -0.14, "RPBE": -0.1, "range": "0.07 eV, 67% of their mean size (0.07 eV without RPBE)", "signs": "agree"}, "rates": {"about": "By transition-state theory, at kT/h over the highest in free energy of the top and the two sides, with no tunnelling, diffusion or count of equivalent paths. Where two fragments meet, a constant is per site, and is to be multiplied by both coverages. The adsorbate's atoms vibrate harmonically on a rigid slab, with imaginary modes and those under 50 cm⁻¹ raised to that, which understates the entropy of what is loosely bound.", "°C": [200, 300, 400], "forward": {"rev-vdW-DF2_zero_point_change_to_the_top_eV": -0.19, "rev-vdW-DF2_prefactor_over_the_top_at_300_°C_per_s": "9.4e+12", "log10_rate_constant_per_s": {"rev-vdW-DF2": [-1.4, 1.2, 3.0], "r²SCAN+rVV10": [-2.5, 0.3, 2.2], "optB88-vdW": [-1.4, 1.1, 3.0], "RPBE": [-1.4, 1.2, 3.0], "range": [1.1, 0.9, 0.8], "range_without_RPBE": [1.1, 0.9, 0.8]}}, "backward": {"rev-vdW-DF2_zero_point_change_to_the_top_eV": 0.0, "rev-vdW-DF2_prefactor_over_the_top_at_300_°C_per_s": "5.0e+12", "log10_rate_constant_per_s": {"rev-vdW-DF2": [-4.3, -1.3, 0.8], "r²SCAN+rVV10": [-5.9, -2.6, -0.3], "optB88-vdW": [-5.1, -2.0, 0.2], "RPBE": [-4.6, -1.6, 0.6], "range": [1.6, 1.3, 1.1], "range_without_RPBE": [1.6, 1.3, 1.1]}}, "from_the_gas": {"about": "Of an ideal gas that is trapped at every collision, and then either leaves or takes this step, on 15 sites a nm².", "collisions_per_site_and_s_at_10_Pa": [4400.0, 4000.0, 3700.0], "log10_chance_per_collision": {"rev-vdW-DF2": [0.0, 0.0, 0.0], "r²SCAN+rVV10": [0.0, 0.0, 0.0], "optB88-vdW": [0.0, 0.0, 0.0], "RPBE": [-2.3, -3.5, -4.3], "range": [2.3, 3.5, 4.3], "range_without_RPBE": [0.0, 0.0, 0.0]}}}, "in_rev-vdW-DF2": {"apart": {"Ni(iPr-amd)2*": "Ni to 4 Al; N to 2 Al (×2)", "Ni(CH3CH(CH3)NC(CH3)NC(CH3)CH3)(iPr-amd)*": "Ni to 4 Al; C to 1 Al; N to 1 Al; N to 2 Al", "H*": "H to 1 Al"}, "along_the_path": {"before": {"eV_against_the_top_on_the_structures_mesh": -1.12, "parting_C19–H20_Å": 1.12, "bonded": "Ni to 4 Al; N to 1 Al; N to 2 Al"}, "top": {"eV_against_the_top_on_the_structures_mesh": 0.0, "parting_C19–H20_Å": 1.99, "bonded": "Ni to 4 Al; N to 1 Al; H to 1 Al; N to 2 Al"}, "after": {"eV_against_the_top_on_the_structures_mesh": -0.15, "parting_C19–H20_Å": 2.91, "bonded": "Ni to 4 Al; N to 1 Al; H to 1 Al; N to 2 Al"}}, "at_the_top": {"bonds_to_the_slab_Å": {"Ni1–Al(s)": [2.44, 2.44, 2.44, 2.56], "N18–Al(s)": [2.05], "H20–Al(s)": [1.71], "N45–Al(s)": [2.08, 2.11]}, "own_bonds_Å": {"C2–C6": 1.51, "Ni1–N7": 2.11, "C6–N7": 1.3, "N7–C8": 1.49, "C8–C10": 1.53, "C8–C14": 1.53, "C6–N18": 1.42, "N18–C19": 1.35, "C19–C21": 1.51, "C19–C25": 1.5, "C29–C33": 1.51, "Ni1–N34": 2.07, "C33–N34": 1.31, "N34–C35": 1.5, "C35–C37": 1.52, "C35–C41": 1.52, "C33–N45": 1.43, "N45–C46": 1.52, "C46–C48": 1.52, "C46–C52": 1.53}, "bader_charge_e": -3.26, "bader_charges_e": {"Ni1": -1.1, "C2": 0.01, "C6": 0.92, "N7": -1.12, "C8": 0.33, "C10": 0.03, "C14": 0.01, "N18": -1.33, "C19": 0.5, "C21": 0.03, "C25": -0.01, "C29": 0.0, "C33": 0.9, "N34": -1.08, "C35": 0.32, "C37": 0.02, "C41": 0.01, "N45": -1.42, "C46": 0.28, "C48": 0.02, "C52": 0.01}, "work_function_eV": {"clean": 3.88, "with_it": 2.78}, "largest_move_of_a_slab_atom_Å": 0.54, "wavenumbers_cm-1": "378i 58 61 66 76 83 91 96 106 111 119 124 136 144 152 153 160 165 172 174 177 192 200 210 218 223 237 243 245 262 269 271 291 297 300 309 321 328 346 368 377 378 401 416 430 434 464 473 509 516 536 560 589 615 649 650 680 757 760 790 795 859 866 893 899 905 905 912 919 924 926 934 939 961 987 992 997 1005 1012 1044 1090 1096 1102 1112 1120 1123 1142 1145 1154 1197 1197 1230 1284 1294 1295 1298 1319 1323 1332 1337 1340 1340 1344 1345 1347 1351 1360 1362 1365 1374 1406 1407 1414 1416 1418 1419 1422 1426 1427 1431 1432 1434 1439 1445 1446 1448 1451 1451 1463 1468 1489 1538 2817 2873 2901 2912 2923 2924 2928 2930 2933 2934 2940 2942 2943 2957 2973 2986 2988 2995 3000 3003 3003 3004 3007 3008 3010 3011 3022 3028 3030 3033 3042 3061 3067", "structure_Å": "Ni1 0.00 0.00 1.70; C2 -4.13 -0.33 3.21; H3 -4.23 -0.50 4.29; H4 -4.84 0.46 2.90; H5 -4.43 -1.25 2.69; C6 -2.73 0.06 2.80; N7 -1.66 -0.68 2.81; C8 -1.57 -2.03 3.42; H9 -0.81 -2.54 2.81; C10 -1.01 -1.89 4.84; H11 -0.06 -1.35 4.84; H12 -0.85 -2.88 5.28; H13 -1.72 -1.34 5.49; C14 -2.79 -2.96 3.46; H15 -3.53 -2.68 4.22; H16 -2.42 -3.97 3.70; H17 -3.29 -3.04 2.48; N18 -2.52 1.36 2.25; C19 -2.97 2.45 2.90; H20 -4.57 3.02 1.86; C21 -3.65 2.39 4.25; H22 -3.69 3.40 4.68; H23 -3.08 1.75 4.94; H24 -4.68 2.00 4.21; C25 -2.25 3.74 2.67; H26 -1.61 3.96 3.54; H27 -1.56 3.69 1.81; H28 -2.93 4.60 2.55; C29 3.98 1.02 3.29; H30 4.08 0.82 4.37; H31 3.90 2.11 3.16; H32 4.91 0.69 2.80; C33 2.80 0.30 2.68; N34 1.55 0.64 2.90; C35 1.35 1.74 3.90; H36 2.20 1.72 4.60; C37 0.09 1.50 4.73; H38 -0.06 2.35 5.41; H39 -0.78 1.40 4.08; H40 0.18 0.59 5.33; C41 1.31 3.11 3.24; H42 1.16 3.89 4.01; H43 0.48 3.16 2.53; H44 2.23 3.34 2.69; N45 3.09 -0.82 1.84; C46 3.41 -2.04 2.68; H47 3.55 -2.83 1.92; C48 2.25 -2.45 3.58; H49 1.32 -2.52 3.00; H50 2.46 -3.44 4.02; H51 2.10 -1.73 4.40; C52 4.72 -1.98 3.47; H53 4.64 -1.35 4.37; H54 5.56 -1.62 2.85; H55 4.98 -3.00 3.80; Al(s) -1.00 -1.42 -0.01; Al(s) 0.89 1.44 -0.06; Al(s) -1.82 1.20 0.34; Al(s) 1.68 -1.09 0.30; Al(s) -5.04 3.29 0.24; Al(s) 4.34 -0.55 0.20"}}, "notes": ["Whatever has over nine atoms other than H is in a wider cell than the rest. Each energy is taken against its own cell's clean slab."], "run_times": ["a search for a fragment's poses with the learned potential PET-MAD (199 atoms): 4,351 s on 16 vCPUs (AMD EPYC).", "a search for a step's saddles with the learned potential PET-MAD, 2 runs (199 atoms): 4,091 to 9,789 s each on 16 vCPUs (AMD EPYC, Intel Xeon).", "rev-vdW-DF2 search for a saddle and its ends in our DFT code, with the learned potential PET-MAD choosing the steps, 2 runs (199 atoms): 3,218 to 5,815 s each on 16 vCPUs (AMD EPYC, Intel Xeon).", "rev-vdW-DF2 relaxation of a slab in our DFT code (144 atoms): 128 s on 16 vCPUs (Intel Xeon).", "rev-vdW-DF2 single point on a slab in our DFT code, with a search for lower electronic states, 2 runs (144 atoms): 99 to 707 s each on 16 vCPUs (AMD EPYC, Intel Xeon).", "r²SCAN+rVV10 single point on a slab in our DFT code, with a search for lower electronic states, 2 runs (144 to 199 atoms): 380 to 394 s each on 16 vCPUs (Intel Xeon).", "optB88-vdW single point on a slab in our DFT code, with a search for lower electronic states, 2 runs (144 to 199 atoms): 102 to 162 s each on 16 vCPUs (AMD EPYC, Intel Xeon).", "RPBE single point on a slab in our DFT code, with a search for lower electronic states, 2 runs (144 to 199 atoms): 76 to 138 s each on 16 vCPUs (AMD EPYC, Intel Xeon).", "searches for saddles and their ends with a learned potential, and not DFT (199 atoms): 47 s on one shared H100.", "a run of our DFT code that needed more memory (199 atoms): 366 s on 16 vCPUs (AMD EPYC).", "rev-vdW-DF2 single point on a slab in our DFT code, with a search for lower electronic states (199 atoms): 332 s on 32 vCPUs (AMD EPYC).", "rev-vdW-DF2 force constants of an adsorbate by finite differences in our DFT code, 10 runs (199 atoms): 1,219 to 2,334 s each on 16 vCPUs (AMD EPYC, Intel Xeon)."]}